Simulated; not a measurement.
{"material": "YSb on 6H-SiC(0001)", "family": "contacts to silicon carbide", "design": {"semiconductor": "6H-SiC", "face": "(0001)", "contact": "YSb"}, "name": "YSb on 6H-SiC(0001)", "semiconductor": "6H-SiC", "semiconductor_face": "(0001)", "contact": "YSb", "contact_structure": "rock salt", "contact_space_group": "Fm-3m", "spin": "none, so any magnetic order is left out", "terminating_element": null, "segregated_element": null, "method": "Periodic cells of alternating semiconductor and contact, each with two interfaces and its own orientation of the contact, which takes the strain. The learned potential PET-MAD chose each cell's endings and arrangement. Our DFT code then relaxed all but the semiconductor's middle in r²SCAN (PAW, 480 eV). A barrier joins r²SCAN's Fermi level to the bulk's HSE06 band edges through the electrostatic potential in that middle, with spin–orbit coupling in the valence edge. It is the named face's, and the interface energy is the mean of that face's and the opposite one's. The interface energy is against the bulk semiconductor and the strained contact, whose strain energy is the learned potential's, at the chemical potentials given, which are in the middle of any range that is left free, and against the pure element for any added atoms. That with no reservoir has each cell at the potentials that favour it least, of those that the two crystals allow. A relaxation has settled once its forces are under 0.12 eV/Å and the next step promises under 0.03 eV, or once they are under 0.35 eV/Å and two steps have gained under 0.03 eV.", "check_against_measurements": {"summary": "This method failed its comparison with measurements on such contacts. Against 8 published barriers of cleanly laid or reacted contacts on bare 6H-SiC, it was 0.39 eV off (root mean square), and 0.18 eV too high on average. Seven more, on oxygen-covered 3C-SiC, were 0.71 eV too low. Over all 15, the difference between two contacts was 0.51 eV off, which is worse than the 0.41 eV of predicting none, and had the right sign in only 12 of 23 pairs that differ by 0.2 eV or more. Most compounds, and interface energies, are unchecked. The calculated gaps are 0.11 to 0.14 eV under the measured ones in Hara's thesis (Kyoto University). So these values are this method's, and aren't known to be a real contact's.", "properties": {}}, "notes": ["with one cell, the barrier is that of the arrangement found, and another search could give a different one", "on this polar face the barrier is rough, as the potential's slope in the semiconductor's middle is followed in a straight line to the face", "every interface is clean and at 0 K; the search lets the outer 3 to 4 Å of each crystal mix, which for a reactive metal can take up most or all of the contact, as that may be only 11 Å thick", "the search is short and can miss the lowest arrangement, and the barriers have no image lowering or band bending", "the k-mesh is shifted to leave out the zone's centre, so states at a band's very edge aren't sampled; a negative barrier means that the Fermi level lies in the band, and its size is rough", "VASP supplied the band edges' small steps from the k-mesh to the true extrema, and the spin–orbit shift", "the search could add or remove outer atoms, so the element that meets the contact needn't be the one that usually ends this face"], "electron_barrier_eV": 1.04, "hole_barrier_eV": 1.87, "hse06_band_gap_eV": 2.91, "interface_energy_J_per_m2": 1.75, "interface_energy_with_no_reservoir_J_per_m2": 2.56, "values_are": "means over the cells", "cells_without_a_result": 0, "barrier_standard_error_eV": 0.27, "barrier_standard_error_is": "from the 0.27 eV by which such a contact's cells usually scatter", "chemical_potentials_against_the_elements_eV": {"Si": -0.36, "C": -0.36, "Y": -1.42, "Sb": -1.42}, "cells": [{"contact_face": "(111)", "contact_strains_percent": [5.1, 5.1], "area_angstrom2": 73.8, "formula": "C81Sb16Si82Y21", "electron_barrier_eV": 1.04, "hole_barrier_eV": 1.87, "interface_energy_J_per_m2": 1.75, "rough_electron_barrier_at_the_opposite_face_eV": 1.65, "k_mesh": [4, 4, 1], "largest_force_eV_per_angstrom": 0.113, "relaxation_settled": true, "thickest_mixed_layer_angstrom": 0.0, "contact_atoms": 37, "contact_atoms_over_3.6_angstrom_from_the_semiconductors": 27, "structure_from_the_learned_potential": {"lattice_angstrom": [[9.23, 0.0, 0.0], [-4.615, 7.993, 0.0], [-1.71, 2.97, 39.046]], "species": ["Sb", "Sb", "Sb", "Sb", "Y", "Y", "Y", "Y", "Y", "C", "C", "C", "C", "C", "C", "C", "C", "C", "Si", "Si", "Si", "Si", "Si", "Si", "Si", "Si", "Si", "C", "C", "C", "C", "C", "C", "C", "C", "C", "Si", "Si", "Si", "Si", "Si", "Si", "Si", "Si", "Si", "C", "C", "C", "C", "C", "C", "C", "C", "C", "Si", "Si", "Si", "Si", "Si", "Si", "Si", "Si", "Si", "C", "C", "C", "C", "C", "C", "C", "C", "C", "Si", "Si", "Si", "Si", "Si", "Si", "Si", "Si", "Si", "C", "C", "C", "C", "C", "C", "C", "C", "C", "Si", "Si", "Si", "Si", "Si", "Si", "Si", "Si", "Si", "C", "C", "C", "C", "C", "C", "C", "C", "C", "Si", "Si", "Si", "Si", "Si", "Si", "Si", "Si", "Si", "C", "C", "C", "C", "C", "C", "C", "C", "C", "Si", "Si", "Si", "Si", "Si", "Si", "Si", "Si", "Si", "C", "C", "C", "C", "C", "C", "C", "C", "C", "Si", "Si", "Si", "Si", "Si", "Si", "Si", "Si", "Si", "C", "C", "C", "C", "C", "C", "C", "C", "C", "Si", "Si", "Si", "Si", "Si", "Si", "Si", "Si", "Si", "Si", "Y", "Y", "Y", "Y", "Sb", "Sb", "Sb", "Sb", "Y", "Y", "Y", "Y", "Sb", "Sb", "Sb", "Sb", "Y", "Y", "Y", "Y", "Sb", "Sb", "Sb", "Sb", "Y", "Y", "Y", "Y"], "cartesian_positions_angstrom": [[-1.994, 7.316, -14.202], [4.996, 3.435, -14.192], [2.554, 7.428, -14.112], [0.58, 3.25, -14.01], [3.389, 1.614, -12.342], [-0.157, 5.736, -12.194], [7.289, 2.608, -12.187], [-4.344, 7.997, -12.143], [3.191, 5.104, -12.142], [4.614, 6.216, -10.497], [1.529, 6.169, -10.472], [7.73, 0.919, -10.471], [-0.09, 3.602, -10.447], [3.079, 3.497, -10.424], [1.586, 0.91, -10.42], [4.594, 0.897, -10.383], [6.172, 3.524, -10.354], [-1.508, 6.212, -10.352], [3.038, 7.128, -9.838], [1.485, 4.391, -9.806], [0.016, 1.844, -9.806], [4.664, 4.4, -9.782], [-3.02, 7.08, -9.776], [6.131, 1.749, -9.748], [0.009, 7.135, -9.743], [-1.568, 4.456, -9.731], [3.069, 1.777, -9.65], [3.072, 7.107, -7.919], [1.53, 4.431, -7.895], [0.003, 1.786, -7.894], [4.609, 4.444, -7.884], [-3.084, 7.107, -7.88], [6.16, 1.764, -7.856], [0.012, 7.102, -7.854], [-1.547, 4.444, -7.837], [3.076, 1.776, -7.802], [3.067, 5.33, -7.27], [9.223, 0.005, -7.269], [-1.536, 2.666, -7.239], [-0.001, 5.323, -7.238], [6.146, 5.331, -7.233], [1.546, 7.987, -7.233], [4.627, 2.669, -7.224], [1.526, 2.67, -7.225], [-1.538, 7.979, -7.222], [-0.004, 0.001, -5.362], [7.692, 2.662, -5.343], [6.147, 5.331, -5.341], [-1.54, 7.987, -5.336], [1.534, 2.666, -5.337], [0.002, 5.328, -5.342], [1.541, 7.991, -5.342], [4.618, 2.667, -5.337], [3.073, 5.33, -5.363], [3.078, 7.103, -4.725], [6.157, 1.775, -4.718], [4.611, 4.444, -4.721], [-3.082, 7.106, -4.721], [-0.003, 1.774, -4.721], [-1.539, 4.44, -4.723], [0.002, 7.102, -4.718], [3.076, 1.776, -4.72], [1.538, 4.443, -4.721], [3.077, 7.105, -2.831], [6.153, 1.776, -2.831], [4.615, 4.441, -2.831], [-3.077, 7.105, -2.831], [0.0, 1.776, -2.831], [-1.538, 4.441, -2.831], [0.0, 7.105, -2.831], [3.077, 1.776, -2.831], [1.538, 4.441, -2.831], [1.538, 6.217, -2.204], [4.615, 0.888, -2.204], [3.077, 3.553, -2.204], [4.615, 6.217, -2.204], [7.692, 0.888, -2.204], [6.153, 3.553, -2.204], [-1.538, 6.217, -2.204], [1.538, 0.888, -2.204], [0.0, 3.553, -2.204], [1.538, 6.217, -0.317], [4.615, 0.888, -0.317], [3.077, 3.553, -0.317], [4.615, 6.217, -0.317], [7.692, 0.888, -0.317], [6.153, 3.553, -0.317], [-1.538, 6.217, -0.317], [1.538, 0.888, -0.317], [0.0, 3.553, -0.317], [0.0, 0.0, 0.314], [7.692, 2.664, 0.314], [6.153, 5.329, 0.314], [-1.538, 7.993, 0.314], [1.538, 2.664, 0.314], [0.0, 5.329, 0.314], [1.538, 7.993, 0.314], [4.615, 2.664, 0.314], [3.077, 5.329, 0.314], [0.0, 0.0, 2.206], [7.692, 2.664, 2.206], [6.153, 5.329, 2.206], [-1.538, 7.993, 2.206], [1.538, 2.664, 2.206], [0.0, 5.329, 2.206], [1.538, 7.993, 2.206], [4.615, 2.664, 2.206], [3.077, 5.329, 2.206], [1.538, 6.217, 2.831], [4.615, 0.888, 2.831], [3.077, 3.553, 2.831], [4.615, 6.217, 2.831], [7.692, 0.888, 2.831], [6.153, 3.553, 2.831], [-1.538, 6.217, 2.831], [1.538, 0.888, 2.831], [0.0, 3.553, 2.831], [1.54, 6.218, 4.727], [4.617, 0.89, 4.728], [3.071, 3.55, 4.715], [4.613, 6.219, 4.722], [7.693, 0.89, 4.728], [6.154, 3.552, 4.722], [-1.536, 6.218, 4.725], [1.535, 0.894, 4.722], [0.004, 3.548, 4.722], [3.078, 7.108, 5.355], [6.156, 1.777, 5.355], [4.604, 4.435, 5.329], [-3.079, 7.115, 5.334], [-0.002, 1.776, 5.36], [-1.53, 4.434, 5.335], [0.004, 7.108, 5.353], [3.075, 1.777, 5.348], [1.539, 4.44, 5.349], [4.595, 4.432, 7.211], [-1.527, 4.433, 7.224], [-3.08, 7.121, 7.224], [1.537, 4.44, 7.241], [3.075, 1.778, 7.241], [0.007, 7.112, 7.25], [6.16, 1.779, 7.258], [3.082, 7.113, 7.259], [-0.005, 1.776, 7.271], [6.144, 5.325, 7.753], [3.082, 0.008, 7.864], [0.009, 5.334, 7.865], [4.612, 2.657, 7.866], [3.066, 5.334, 7.867], [1.541, 2.668, 7.888], [7.691, 2.667, 7.894], [4.616, 7.996, 7.894], [1.544, 7.999, 7.896], [6.128, 5.317, 9.601], [-1.531, 7.998, 9.77], [0.007, 5.336, 9.771], [1.539, 2.668, 9.774], [4.614, 2.647, 9.77], [3.059, 5.342, 9.772], [6.168, 0.011, 9.805], [-1.54, 2.684, 9.846], [-4.6, 7.985, 9.846], [4.614, 4.442, 10.287], [-1.577, 4.512, 10.283], [-3.036, 7.037, 10.286], [-0.01, 7.102, 10.436], [3.061, 1.785, 10.487], [1.537, 4.426, 10.489], [0.036, 1.798, 10.494], [6.141, 1.779, 10.492], [3.072, 7.098, 10.494], [6.14, 5.331, 12.2], [-1.339, 3.146, 12.892], [-4.101, 7.933, 12.895], [3.385, 3.737, 12.966], [1.2, 7.805, 12.918], [-1.333, 6.336, 14.367], [1.035, 2.385, 14.689], [5.544, 2.33, 14.731], [3.244, 6.31, 14.733], [7.92, 1.02, 16.349], [5.689, 5.062, 16.281], [3.249, 0.887, 16.277], [0.855, 5.04, 16.283], [-3.647, 7.66, 18.051], [-1.351, 3.677, 18.049], [0.958, 7.669, 18.031], [3.281, 3.667, 17.983], [5.545, 2.342, 19.726], [3.258, 6.284, 19.717], [1.011, 2.364, 19.722], [-1.329, 6.34, 19.735], [7.909, 0.996, 21.447], [5.58, 5.011, 21.472], [3.264, 1.005, 21.484], [0.958, 5.004, 21.461], [3.276, 3.676, 23.147], [0.975, 7.678, 23.103], [-1.358, 3.662, 23.106], [-3.634, 7.65, 23.151]]}, "structure_relaxed_in_r2scan": {"lattice_angstrom": [[9.23, 0.0, 0.0], [-4.615, 7.993, 0.0], [-1.773, 2.953, 39.08]], "species": ["Sb", "Sb", "Sb", "Sb", "Y", "Y", "Y", "Y", "Y", "C", "C", "C", "C", "C", "C", "C", "C", "C", "Si", "Si", "Si", "Si", "Si", "Si", "Si", "Si", "Si", "C", "C", "C", "C", "C", "C", "C", "C", "C", "Si", "Si", "Si", "Si", "Si", "Si", "Si", "Si", "Si", "C", "C", "C", "C", "C", "C", "C", "C", "C", "Si", "Si", "Si", "Si", "Si", "Si", "Si", "Si", "Si", "C", "C", "C", "C", "C", "C", "C", "C", "C", "Si", "Si", "Si", "Si", "Si", "Si", "Si", "Si", "Si", "C", "C", "C", "C", "C", "C", "C", "C", "C", "Si", "Si", "Si", "Si", "Si", "Si", "Si", "Si", "Si", "C", "C", "C", "C", "C", "C", "C", "C", "C", "Si", "Si", "Si", "Si", "Si", "Si", "Si", "Si", "Si", "C", "C", "C", "C", "C", "C", "C", "C", "C", "Si", "Si", "Si", "Si", "Si", "Si", "Si", "Si", "Si", "C", "C", "C", "C", "C", "C", "C", "C", "C", "Si", "Si", "Si", "Si", "Si", "Si", "Si", "Si", "Si", "C", "C", "C", "C", "C", "C", "C", "C", "C", "Si", "Si", "Si", "Si", "Si", "Si", "Si", "Si", "Si", "Si", "Y", "Y", "Y", "Y", "Sb", "Sb", "Sb", "Sb", "Y", "Y", "Y", "Y", "Sb", "Sb", "Sb", "Sb", "Y", "Y", "Y", "Y", "Sb", "Sb", "Sb", "Sb", "Y", "Y", "Y", "Y"], "cartesian_positions_angstrom": [[-2.002, 7.315, -14.22], [4.975, 3.412, -14.216], [2.538, 7.422, -14.137], [0.561, 3.233, -14.032], [3.334, 1.631, -12.342], [-0.143, 5.73, -12.191], [7.278, 2.588, -12.19], [-4.355, 7.986, -12.125], [3.209, 5.11, -12.124], [4.615, 6.217, -10.485], [1.536, 6.175, -10.466], [7.728, 0.911, -10.467], [-0.08, 3.599, -10.446], [3.072, 3.502, -10.42], [1.581, 0.918, -10.419], [4.597, 0.899, -10.388], [6.173, 3.532, -10.352], [-1.512, 6.21, -10.352], [3.038, 7.128, -9.824], [1.485, 4.397, -9.798], [0.011, 1.844, -9.798], [4.666, 4.397, -9.782], [-3.013, 7.084, -9.781], [6.123, 1.756, -9.75], [0.002, 7.142, -9.75], [-1.562, 4.454, -9.727], [3.077, 1.776, -9.655], [3.072, 7.108, -7.91], [1.53, 4.431, -7.886], [0.004, 1.789, -7.886], [4.61, 4.444, -7.883], [-3.082, 7.108, -7.882], [6.163, 1.766, -7.857], [0.014, 7.102, -7.857], [-1.545, 4.445, -7.833], [3.078, 1.776, -7.809], [3.069, 5.329, -7.268], [9.226, 0.006, -7.268], [-1.536, 2.668, -7.238], [-0.002, 5.325, -7.238], [6.148, 5.332, -7.238], [1.545, 7.989, -7.235], [4.628, 2.669, -7.229], [1.529, 2.67, -7.226], [-1.536, 7.98, -7.228], [-0.003, 0.002, -5.359], [7.693, 2.663, -5.34], [6.147, 5.332, -5.342], [-1.539, 7.988, -5.338], [1.535, 2.666, -5.336], [0.002, 5.329, -5.34], [1.542, 7.992, -5.341], [4.62, 2.668, -5.338], [3.074, 5.331, -5.359], [3.078, 7.104, -4.725], [6.157, 1.776, -4.719], [4.612, 4.445, -4.722], [-3.082, 7.106, -4.722], [-0.002, 1.775, -4.721], [-1.539, 4.441, -4.723], [0.003, 7.102, -4.719], [3.077, 1.776, -4.722], [1.538, 4.444, -4.721], [3.077, 7.105, -2.831], [6.153, 1.776, -2.831], [4.615, 4.441, -2.831], [-3.077, 7.105, -2.831], [0.0, 1.776, -2.831], [-1.538, 4.441, -2.831], [0.0, 7.105, -2.831], [3.077, 1.776, -2.831], [1.538, 4.441, -2.831], [1.538, 6.217, -2.204], [4.615, 0.888, -2.204], [3.077, 3.553, -2.204], [4.615, 6.217, -2.204], [7.692, 0.888, -2.204], [6.153, 3.553, -2.204], [-1.538, 6.217, -2.204], [1.538, 0.888, -2.204], [0.0, 3.553, -2.204], [1.538, 6.217, -0.317], [4.615, 0.888, -0.317], [3.077, 3.553, -0.317], [4.615, 6.217, -0.317], [7.692, 0.888, -0.317], [6.153, 3.553, -0.317], [-1.538, 6.217, -0.317], [1.538, 0.888, -0.317], [0.0, 3.553, -0.317], [0.0, 0.0, 0.314], [7.692, 2.664, 0.314], [6.153, 5.329, 0.314], [-1.538, 7.993, 0.314], [1.538, 2.664, 0.314], [0.0, 5.329, 0.314], [1.538, 7.993, 0.314], [4.615, 2.664, 0.314], [3.077, 5.329, 0.314], [0.0, 0.0, 2.206], [7.692, 2.664, 2.206], [6.153, 5.329, 2.206], [-1.538, 7.993, 2.206], [1.538, 2.664, 2.206], [0.0, 5.329, 2.206], [1.538, 7.993, 2.206], [4.615, 2.664, 2.206], [3.077, 5.329, 2.206], [1.538, 6.217, 2.831], [4.615, 0.888, 2.831], [3.077, 3.553, 2.831], [4.615, 6.217, 2.831], [7.692, 0.888, 2.831], [6.153, 3.553, 2.831], [-1.538, 6.217, 2.831], [1.538, 0.888, 2.831], [0.0, 3.553, 2.831], [1.548, 6.22, 4.725], [4.623, 0.894, 4.725], [3.077, 3.553, 4.713], [4.619, 6.22, 4.72], [7.696, 0.89, 4.729], [6.158, 3.554, 4.72], [-1.532, 6.22, 4.721], [1.542, 0.898, 4.722], [0.011, 3.551, 4.723], [3.086, 7.108, 5.358], [6.161, 1.781, 5.357], [4.609, 4.437, 5.33], [-3.072, 7.118, 5.332], [0.002, 1.777, 5.36], [-1.525, 4.437, 5.332], [0.011, 7.111, 5.347], [3.084, 1.783, 5.348], [1.549, 4.444, 5.35], [4.607, 4.435, 7.213], [-1.515, 4.439, 7.218], [-3.066, 7.125, 7.218], [1.556, 4.445, 7.24], [3.088, 1.789, 7.236], [0.02, 7.116, 7.232], [6.17, 1.786, 7.263], [3.096, 7.112, 7.264], [0.004, 1.778, 7.27], [6.155, 5.329, 7.744], [3.101, 0.019, 7.858], [0.028, 5.341, 7.858], [4.623, 2.665, 7.882], [3.084, 5.334, 7.887], [1.552, 2.672, 7.894], [7.703, 2.676, 7.895], [4.632, 7.996, 7.894], [1.553, 8.0, 7.891], [6.145, 5.325, 9.592], [-1.511, 8.015, 9.744], [0.03, 5.345, 9.745], [1.55, 2.673, 9.761], [4.634, 2.66, 9.802], [3.087, 5.345, 9.814], [6.176, 0.012, 9.771], [-1.528, 2.697, 9.861], [-4.581, 7.987, 9.861], [4.654, 4.454, 10.29], [-1.536, 4.533, 10.235], [-2.996, 7.062, 10.235], [-0.006, 7.105, 10.449], [3.061, 1.786, 10.542], [1.532, 4.423, 10.539], [0.051, 1.806, 10.47], [6.158, 1.756, 10.498], [3.065, 7.124, 10.501], [6.493, 5.527, 12.177], [-1.436, 3.004, 12.749], [-4.246, 7.928, 12.764], [3.149, 3.636, 12.972], [1.159, 7.788, 12.876], [-1.453, 6.285, 14.385], [0.886, 2.298, 14.66], [5.481, 2.313, 14.669], [3.188, 6.269, 14.677], [7.797, 0.971, 16.386], [5.526, 4.976, 16.313], [3.171, 0.949, 16.298], [0.87, 4.953, 16.295], [-3.722, 7.63, 18.021], [-1.422, 3.637, 18.032], [0.855, 7.613, 18.007], [3.2, 3.628, 18.02], [5.509, 2.302, 19.734], [3.198, 6.283, 19.733], [0.901, 2.307, 19.738], [-1.416, 6.3, 19.731], [7.826, 0.963, 21.456], [5.503, 4.976, 21.468], [3.192, 0.968, 21.472], [0.882, 4.978, 21.439], [3.194, 3.644, 23.163], [0.885, 7.641, 23.139], [-1.422, 3.645, 23.14], [-3.695, 7.621, 23.175]]}}], "notes_on_the_results": {"notes": ["the search could add or remove atoms at the chemical potentials given, as if from a reservoir, and the interface energy includes what that gained; had the two crystals been their only source, with pure elements left over, the same cells would give 2.56 J/m², or less if those elements reacted in turn"]}, "run_times": ["structure search with the learned potential PET-MAD (200 atoms): 744 s on 16 vCPUs (AMD EPYC).", "r²SCAN relaxation in our DFT code (200 atoms): 312 s on 16 vCPUs (Intel Xeon).", "r²SCAN single point in our DFT code (200 atoms): 629 s on 16 vCPUs (AMD EPYC)."]}